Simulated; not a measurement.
{"film": "Ir", "face": "Ir(111)", "precursor": "Ir(MeCp)(chd)", "co_reactants": ["O3"], "abbreviations": {"MeCpH": "1-methylcyclopentadiene, C6H8", "MeCp": "methylcyclopentadienyl, C6H7", "chd": "1,3-cyclohexadiene, C6H8", "C6H6": "benzene, C6H6"}, "about": "A calculated cycle of thermal atomic layer deposition (ALD), in growth on one face of the film itself, so it says nothing of nucleation on another material. Its values are calculated, and use a measurement only where they say so. The precursor and the process may never have been tried, and volatility wasn't calculated. * marks an adsorbed species, (g) a gas and (s) a solid. Formulas show which atoms are joined, and no multiple bonds.", "caveat": "In rev-vdW-DF2's tests of this slab with Cl, CO and an adatom, a finer k-mesh than the energies' moved an energy of adsorption by up to 0.02 eV (1.0%), a wider cell (where the site was the same) by 0.05 eV (2.3%), and more held layers by 0.06 eV (2.9%), where the percentages are of those energies' mean size.", "series": ["Thermal ALD on Ir(111) with O3, in which the metal's precursor changes", "Thermal ALD on Ir(111) from Ir(MeCp)(chd), in which the co-reactant changes", "Thermal ALD from Ir(MeCp)(chd) and O3, in which the film or its face changes"], "conditions": "Ir(MeCp)(chd) at 10 Pa for 2 s, then O3 at 100 Pa for 10 s, each followed by 5 s in vacuum.", "method": {"slab": "The slab was cut from the crystal at rev-vdW-DF2's lattice (a = 3.859 Å), and is 11.1 Å thick, with its lowest 67% of atoms held.", "dft": "Plane-wave PAW DFT in our DFT code. Each adsorbed fragment and each step was calculated alone on a slab about 11 to 14 Å wide. Learned potentials proposed poses and paths, and rev-vdW-DF2 gave the structures and the adsorbates' harmonic vibrations. r²SCAN+rVV10, optB88-vdW and RPBE are single points on those. optB88-vdW is close kin to rev-vdW-DF2, so their agreement shows little. RPBE has no dispersion, and can leave a molecule unbound on those structures, which acts as a false barrier to its landing, so its kinetics means little for bulky precursors.", "network": "The steps were listed by rule: the loss of each ligand, the scissions of small fragments, chosen transfers of H and of ligands, and the ways to volatile products. A step outside that list may be faster. A metal complex or silane that any of our cycles doses is taken only in the pose in which it lands, even where a step makes it on the face. Some have a form that is lower by 0.2 to about 2 eV, so such a step can be far too slow. A larger ligand breaks down only by the one or two routes that a rough search with the learned potential PET-MAD found easiest, and takes H in one order. That choice matters: for one Ru precursor, adding other cycles' carbon fragments cut the growth 7 to 600 times, and the precursor's own deposition thousands of times.", "rates": "Harmonic transition-state theory, on the adsorbates' own modes less a saddle's lowest, with those under 50 cm⁻¹ raised to that, and ideal gases with their full entropy. There's no tunnelling, and equivalent paths count once. Diffusion and a molecule's landing in its adsorbed state are assumed to have no barrier. An atom joins or leaves a solid, with no barrier, as a bare adatom. On a flat face a lone one usually lies well above the solid, so the last ligand may leave more easily at a real step or island. A metal atom can also do so with one of the face's O, as at a kink, and in a further run with one halogen. Either can give etching, which may or may not be real. Where DFT's layers of a compound film's own elements, or of Al or Zn, gather into islands, atoms also pass straight between those and the solids, which can speed etching as well as growth, though a step's values are a lone adatom's. Other atoms first have to leave theirs.", "simulation": "Our own mean-field rate equations, with 15 sites a nm² and nothing fitted to measurements, ran from the clean face for up to 100 cycles. Residues can go on building up for thousands, so even a growth that isn't marked as still changing may later fall, or stop. By-products never return, one with a metal, Si or B but no C or H leaves no faster than its vapour pressure in that functional allows (where it isn't also a reactant, and the calculated solids and 100 Pa of O2 can make it up; RPBE's is often many powers of ten above the others', and can give false etching), and the face keeps its structure. In a cycle, residues stay on top and block the face, and a solid that their chemical potentials favour is only noted. The precursor was also run by itself, on the steps that all its cycles on this face share, and once more with its metal's carbides, nitrides, oxides and phosphides free to grow and one atomic layer of the film within reach. Any carbon of its own can also become graphite, with no barrier, in a third such run, and in no other. In those three its own O, and its N except on a nitride, are crowded as its other fragments are. No other solid has a surface of its own, so the model can miss the growth of an oxide that ends a real window. The cycles ended sooner only where they repeated exactly, or were very slow to integrate. Any others are marked as still changing if their deposit varied by over 5% plus 0.005 atoms a nm² in the last 30, unless they swing. A swing's mean can depend on the time steps. Bare foreign adatoms that are under 1e-20 a site name no solid, unless the face also holds islands of them, or bare carbon chains.", "crowding": "A fragment's binding weakens as in DFT's layers of it, or of one with the same two or more atoms other than H, and steeply beyond the densest, which a small cell can make too sharp for a large ligand. Any other, and NH3, is raised by the layer's spreading pressure times its van der Waals footprint, and if it's volatile by at most its binding. Any attraction in DFT's layers is left out, unless single atoms gather into islands. A gas with a calculated vapour pressure counts as volatile above 1e-4 Pa, a sharp switch that can itself start or stop the growth. Only this cycle's own layers lend their curves, so another cycle on this face may crowd the same fragment differently. A molecule that may lie on top of the layer takes almost no room, so one that evaporates slowly can pile up past a layer. A metal complex's saddle is raised as its reactants are, and any other by the mean of its two sides. There are no hydrogen bonds between unlike species, so NH3 and H2O are hindered too much. In 5678 of our rev-vdW-DF2 calculations of a fragment or a saddle in a layer of another, made after this rule was chosen, the mean rise was 0.52 eV, and 0.80 eV by this rule, whose mean error was 0.50 eV (77% of the rises' mean size). 40% of those layers were of O, CO, Cl or F, and 75% on pure metals. A full layer can jam, since a step's products need their whole size in it, which can give a false lack of growth. Growth can be very sensitive to those sizes: making one residue 7% smaller cut one cycle's a hundredfold, and giving fragments that differ only in H their own sizes, in place of one, moved some onsets by over 200 K, in several functionals alike. The model also assumes that H crowds only H, that bare metal atoms crowd only each other, that a co-reactant's own O, N, halogen, Si, B, Al or Zn species crowd only each other (but for O beside a halide or oxide precursor), and that all the rest crowd each other. In DFT's layers those groups do crowd each other. The assumption stands in for a real layer's defects and for reactions on top of it, so the groups' amounts can add up to more than a real face holds. One further run has a single group. Where a layer was calculated in two cells, and its lone fragment binds more strongly in the wider one than in the narrower, that gain counts as part of the crowding here, also for the fragments that take its curve, and so isn't in the printed steps."}, "checks_against_measurements": ["This model missed our pass mark against published processes (70% of each outcome right, and temperatures within 50 K, better than guessing their median and 75% in order). So did an earlier version, whose cases guided its changes. It ran at its own doses, on flat faces, and is fitted to no case, but wasn't built blind to any. Growth counted, self-limited or not, at any temperature that the paper tried, unless one foreign solid stayed favoured. The figures are rev-vdW-DF2's. Its new cases are too few for a pass. Of 6 processes that grew the metal, it grew it in 3, but all of those are just old cases with one more dose. In 6 that grew an oxide or a nitride, it grew no metal, but nothing else either. For 7 precursors, its temperatures of decomposition were a mean 219 K from the published ones (42% of the absolute temperature; +162 K with its sign), or 120 K (23%; +40 K) if their carbon can become graphite, against 85 K for guessing their median. Many of the published ones are only upper bounds, and one is disputed. On the old cases, which are no test of the changes, it grew the metal in 19 of the 24 that did (RPBE in 4, and rev-vdW-DF2 in 2 if every adsorbate crowds every other), and wrongly in 3 of the 11 that didn't. It was off by 78 K (16%; +58 K) in 18 lowest reported temperatures of growth, against 47 K for guessing, and by 267 K (50%; +255 K) in 8 of decomposition, or 126 K (24%; +37 K) with graphite, against 86 K. Temperatures outside 50 to 650 °C count as those ends, and without graphite 9 of the 15 precursors didn't decompose below 650 °C. Most of the processes that grew the metal burn the ligands of Ru, Rh or Ir, and none confirms the model's growth from a chloride, or of a silicide or an aluminide.", "Against the tabulated enthalpies of 26 whole reactions of 12 precursors (halides, carbonyls and RuO₄), for each molecule of precursor, the mean absolute error was 1.57 eV (47% of the mean size) in rev-vdW-DF2, 1.59 (47%) in r²SCAN+rVV10, 1.94 (57%) in optB88-vdW and 1.76 (52%) in RPBE. Every one was too far uphill in every method, so the methods' spread doesn't show this error. VASP repeated three of them in all but RPBE, and was a further 0.05 to 0.36 eV uphill (2% to 13% of the error). In rev-vdW-DF2, 93 differences between them of over 0.3 eV (5.1 on average) were 15% off, and 95% had the right sign. So rev-vdW-DF2 missed our pass mark (0.5 eV and 15%). For 3 that burn two precursors' ligands, the mean absolute error was 5.53 eV (8.9% of the mean size) in rev-vdW-DF2, 4.46 (7.1%) in r²SCAN+rVV10, 5.67 (9.1%) in optB88-vdW and 4.88 (7.8%) in RPBE. So rev-vdW-DF2 missed our pass mark (the same).", "Against 15 barriers of small molecules on Ru, Rh, Ir and NiAl, derived from measurements (three are those of functionals that match molecular beams, one of them RPBE), the mean absolute error was 0.41 eV (46% of the mean size) in rev-vdW-DF2, 0.50 (55%) in r²SCAN+rVV10, 0.35 (39%) in optB88-vdW and 0.16 (18%) in RPBE. On average rev-vdW-DF2 put the 7 from the gas 0.56 eV (77%) too low, the 5 splittings on the surface 0.29 eV (31%) too low and the 3 recombinations 0.28 eV (22%) too high. In rev-vdW-DF2, 29 differences between them of over 0.2 eV (0.87 on average) were 58% off, and 86% had the right sign. So rev-vdW-DF2 missed our pass mark (0.2 eV and 25%, with differences under 50% off and 85% right in sign). RPBE met it. Trends between faces are barely tested. No measured case had a halogen, a precursor or a large ligand, or was on Mo or a silicide.", "Against 9 binding energies of H, O and small molecules on Ru, Rh and Ir, derived from measurements, the mean absolute error was 0.33 eV (29% of the mean size) in rev-vdW-DF2, 0.49 (43%) in r²SCAN+rVV10, 0.33 (29%) in optB88-vdW and 0.29 (25%) in RPBE. In rev-vdW-DF2, all of them were too strong. RPBE's error is mostly that of NH₃ and two alkanes, which it binds too weakly or not at all. In rev-vdW-DF2, 7 differences between them of over 0.2 eV (0.61 on average) were 25% off, and 100% had the right sign. So rev-vdW-DF2 missed our pass mark (0.2 eV and 25%, with differences under 50% off and 85% right in sign). Trends between faces are barely tested. No measured case had a halogen, a precursor or a large ligand, or was on Mo or a compound."], "this_network": {"fragments": 109, "steps": {"with a saddle": 183, "with no saddle on their lowest proposed path": 2, "with an estimated top": 7, "left out for want of a value": 1}, "layers": 12, "left_out": ["CH3CH* + O* → CH3C* + OH*"]}, "how_steps_are_given": "Each functional's list is the reaction energy and the barrier (electronic, in eV), and log10 of the rate constant per second at 200, 300 and 400 °C. All are for the bare face, and count from reactants that lie apart, so crowding changes them. A rate is the constant times each reactant's coverage, and a landing's is for one site at its dose's pressure. The bonds and the prefactor are rev-vdW-DF2's, and the prefactor goes with the electronic barrier at 300 °C. The lists of fastest steps rank only scissions, chosen transfers and desorption, and not additions or most other reverse steps, which may be faster.", "cycle": {"simulation": "rev-vdW-DF2's at 275 °C", "outcome": "self-limited growth", "its last cycle's balance for each Ir atom, to two figures, without traces but with side reactions, which an endless supply of gas can make huge": "Ir(MeCp)(chd)(g) + 770000 O3(g) → Ir(s) + 0.26 C6H6(g) + 10 CO2(g) + 0.38 CO(g) + 0.75 H2(g) + 1.2e+06 O2(g) + 6 H2O(g)", "route": "One closed route along that cycle's net flows, for one unit of Ir. Others run beside it, so its net reaction needn't be the balance.", "net": {"reaction": "Ir(MeCp)(chd)(g) + 63/2 O3(g) → Ir(s) + 12 CO2(g) + 63/2 O2(g) + 15/2 H2O(g)", "electronic energy, and free energy at 200, 300 and 400 °C with each gas at 1 bar, in eV": {"rev-vdW-DF2": [-107.52, -119.84, -122.52, -125.14], "r²SCAN+rVV10": [-122.4, -134.72, -137.41, -140.03], "optB88-vdW": [-109.21, -121.53, -124.22, -126.84], "RPBE": [-111.78, -124.1, -126.79, -129.41]}, "agreement": "The functionals agree on the sign at 300 °C, where they differ by up to 14.89 eV, or 12% of its mean size.", "by_other_methods": {"about": "Enthalpy at 298 K, partly from measurement. The gases and the solid's free atoms are in each method, in Gaussians, with rev-vdW-DF2's vibrations. The atoms condense by their elements' measured enthalpies of sublimation (CRC Handbook, 2000), and a compound forms from its elements in rev-vdW-DF2. It has no spin–orbit coupling, whose lowering of a heavy atom would put deposition further downhill. No rate or simulation uses it. Against the tabulated enthalpies of 12 reductions of gaseous halides and oxides by H₂, the mean absolute error was 0.46 eV (20% of the mean size) in ωB97M-V, 0.55 (23%) in ωB97M(2) and 0.35 (15%) in CCSD(T). So ωB97M-V missed our pass mark (0.5 eV and 15%). On the 26 reactions by which the slabs' methods were checked, the mean absolute error was 0.72 eV (21% of the mean size) in ωB97M-V, 0.85 (25%) in ωB97M(2) and 0.32 (9.4%) in CCSD(T). On the 3 that burn ligands, the mean absolute error was 1.68 eV (2.7% of the mean size) in ωB97M-V, 1.68 (2.7%) in ωB97M(2) and 0.32 (2.1%) in CCSD(T) (on the 1 that gave a value). No scored case had Rh or Ir.", "enthalpy_at_25_°C_eV": {"CCSD(T)": -118.67, "ωB97M-V": -128.15, "ωB97M(2)": -126.37}}}, "doses": [{"dose": "Ir(MeCp)(chd)", "sum": "Ir(MeCp)(chd)(g) + 25/6 O* → Ir(s) + 2 CCHCHCHC* + 2/3 CCHC* + 25/6 H2O(g)", "steps": [{"step": "Ir(MeCp)(chd)(g) → Ir(MeCp)(chd)*", "rev-vdW-DF2": [-1.18, 0.0, 3.6, 3.6, 3.6], "r²SCAN+rVV10": [-1.57, 0.0, 3.6, 3.6, 3.6], "optB88-vdW": [-1.26, 0.0, 3.6, 3.6, 3.6], "RPBE": [0.53, 0.53, -7.6, -6.5, -5.7]}, {"step": "Ir(MeCp)(chd)* → Ir(chd)* + (MeCp)*", "note": "Its top isn't a converged saddle, but is held where a learned potential's was.", "rev-vdW-DF2": [-2.94, 0.32, 9.7, 10.1, 10.4], "r²SCAN+rVV10": [-3.18, 0.25, 10.5, 10.8, 11.0], "optB88-vdW": [-2.81, 0.43, 8.5, 9.1, 9.6], "RPBE": [-2.25, 1.01, 2.3, 4.0, 5.2], "log10_prefactor": 12.9}, {"step": "Ir(chd)* → Ir(cyclo[CH2CHCHCHCHCH])* + H*", "rev-vdW-DF2": [-0.08, 0.57, 8.1, 8.8, 9.4], "r²SCAN+rVV10": [-0.14, 0.59, 7.8, 8.7, 9.2], "optB88-vdW": [-0.04, 0.58, 8.0, 8.8, 9.3], "RPBE": [0.04, 0.87, 4.9, 6.2, 7.2], "bonds_at_the_saddle": "C–H 1.53 Å", "log10_prefactor": 13.9}, {"step": "Ir(cyclo[CH2CHCHCHCHCH])* → Ir* + cyclo[CH2CHCHCHCHCH]*", "rev-vdW-DF2": [0.1, 0.68, 4.5, 5.6, 6.4], "r²SCAN+rVV10": [0.0, 0.62, 5.2, 6.2, 6.9], "optB88-vdW": [0.19, 0.78, 3.5, 4.8, 5.7], "RPBE": [0.91, 1.55, -4.7, -2.0, -0.1], "bonds_at_the_saddle": "Ir–C 2.31 Å", "log10_prefactor": 11.6}, {"step": "cyclo[CH2CHCHCHCHCH]* → C6H6* + H*", "rev-vdW-DF2": [-0.47, 0.44, 9.3, 9.9, 10.4], "r²SCAN+rVV10": [-0.54, 0.41, 9.6, 10.2, 10.6], "optB88-vdW": [-0.41, 0.54, 8.2, 9.0, 9.6], "RPBE": [-0.35, 0.55, 8.1, 9.0, 9.6], "bonds_at_the_saddle": "C–H 1.50 Å", "log10_prefactor": 13.8}, {"step": "(MeCp)* → cyclo[C(CH2)CHCHCHCH]* + H*", "rev-vdW-DF2": [-0.49, 0.51, 9.1, 9.9, 10.4], "r²SCAN+rVV10": [-0.62, 0.43, 9.9, 10.5, 11.0], "optB88-vdW": [-0.43, 0.61, 8.0, 9.0, 9.6], "RPBE": [-0.32, 0.66, 7.5, 8.5, 9.3], "bonds_at_the_saddle": "C–H 1.38 Å", "log10_prefactor": 14.3}, {"step": "cyclo[C(CH2)CHCHCHCH]* → cyclo[C(CH)CHCHCHCH]* + H*", "rev-vdW-DF2": [0.59, 1.1, 2.6, 4.4, 5.7], "r²SCAN+rVV10": [0.54, 1.11, 2.6, 4.4, 5.7], "optB88-vdW": [0.68, 1.21, 1.4, 3.4, 4.9], "RPBE": [0.67, 1.19, 1.7, 3.7, 5.1], "bonds_at_the_saddle": "C–H 1.51 Å", "log10_prefactor": 14.1}, {"step": "C6H6* → cyclo[CCHCHCHCHCH]* + H*", "rev-vdW-DF2": [0.56, 1.2, 2.2, 4.2, 5.7], "r²SCAN+rVV10": [0.47, 1.16, 2.6, 4.5, 5.9], "optB88-vdW": [0.62, 1.29, 1.2, 3.4, 4.9], "RPBE": [0.6, 1.26, 1.6, 3.7, 5.2], "bonds_at_the_saddle": "C–H 1.58 Å", "log10_prefactor": 14.7}, {"step": "cyclo[C(CH)CHCHCHCH]* → cyclo[C(C)CHCHCHCH]* + H*", "rev-vdW-DF2": [0.02, 0.63, 7.7, 8.7, 9.4], "r²SCAN+rVV10": [-0.04, 0.61, 8.0, 8.9, 9.6], "optB88-vdW": [0.08, 0.71, 6.9, 8.0, 8.8], "RPBE": [0.07, 0.69, 7.1, 8.2, 9.0], "bonds_at_the_saddle": "C–H 1.49 Å", "log10_prefactor": 14.3}, {"step": "cyclo[CCHCHCHCHCH]* → cyclo[CCCHCHCHCH]* + H*", "rev-vdW-DF2": [0.26, 1.01, 3.8, 5.6, 6.9], "r²SCAN+rVV10": [0.37, 1.17, 2.1, 4.2, 5.7], "optB88-vdW": [0.09, 0.84, 5.6, 7.1, 8.1], "RPBE": [-0.25, 0.51, 9.1, 10.0, 10.7], "bonds_at_the_saddle": "C–H 1.23 Å", "log10_prefactor": 14.5}, {"step": "cyclo[CCCHCHCHCH]* → CCHCHCHCHC*", "rev-vdW-DF2": [-0.6, 1.0, 3.3, 5.1, 6.3], "r²SCAN+rVV10": [-0.85, 1.04, 2.9, 4.7, 6.0], "optB88-vdW": [-0.36, 1.08, 2.5, 4.4, 5.7], "RPBE": [-0.09, 1.03, 3.0, 4.8, 6.1], "bonds_at_the_saddle": "C–C 1.85 Å", "log10_prefactor": 13.9}, {"step": "cyclo[C(C)CHCHCHCH]* → cyclo[C(C)CCHCHCH]* + H*", "rev-vdW-DF2": [0.34, 0.98, 4.6, 6.3, 7.4], "r²SCAN+rVV10": [0.34, 1.02, 4.2, 5.9, 7.1], "optB88-vdW": [0.28, 0.96, 4.9, 6.5, 7.6], "RPBE": [0.17, 0.84, 6.1, 7.5, 8.5], "bonds_at_the_saddle": "C–H 1.47 Å", "log10_prefactor": 14.9}, {"step": "cyclo[C(C)CCHCHCH]* → CCHCHCHCC*", "rev-vdW-DF2": [-0.29, 0.95, 4.1, 5.8, 7.0], "r²SCAN+rVV10": [-0.3, 1.03, 3.2, 5.1, 6.4], "optB88-vdW": [-0.37, 0.93, 4.3, 6.0, 7.2], "RPBE": [-0.51, 0.8, 5.7, 7.1, 8.2], "bonds_at_the_saddle": "C–C 1.96 Å", "log10_prefactor": 14.2}, {"step": "CCHCHCHCHC* → CCHCHCHCC* + H*", "rev-vdW-DF2": [0.47, 1.58, -1.3, 1.4, 3.4], "r²SCAN+rVV10": [0.55, 1.74, -3.0, 0.0, 2.2], "optB88-vdW": [0.34, 1.5, -0.5, 2.1, 4.0], "RPBE": [0.12, 1.29, 1.7, 4.0, 5.5], "bonds_at_the_saddle": "C–H 1.41 Å", "log10_prefactor": 15.3}, {"step": "CCHCHCHCC* → CCHCHCHC* + C*", "times": "2", "rev-vdW-DF2": [-0.56, 0.9, 4.0, 5.6, 6.7], "r²SCAN+rVV10": [-0.75, 0.92, 3.8, 5.4, 6.6], "optB88-vdW": [-0.4, 1.0, 3.0, 4.8, 6.0], "RPBE": [-0.23, 1.04, 2.5, 4.4, 5.7], "bonds_at_the_saddle": "C–C 1.92 Å", "log10_prefactor": 13.5}, {"step": "C* + H* → CH*", "times": "2/3", "rev-vdW-DF2": [-0.47, 0.63, 6.5, 7.6, 8.4], "r²SCAN+rVV10": [-0.37, 0.68, 6.0, 7.2, 8.1], "optB88-vdW": [-0.5, 0.66, 6.2, 7.3, 8.2], "RPBE": [-0.54, 0.62, 6.6, 7.7, 8.5], "bonds_at_the_saddle": "C–H 1.53 Å", "log10_prefactor": 13.2}, {"step": "CH* + C* → CHC*", "times": "2/3", "rev-vdW-DF2": [0.72, 1.44, -2.3, 0.4, 2.3], "r²SCAN+rVV10": [0.79, 1.53, -3.2, -0.4, 1.6], "optB88-vdW": [0.68, 1.41, -2.0, 0.6, 2.5], "RPBE": [0.65, 1.41, -2.0, 0.7, 2.5], "bonds_at_the_saddle": "C–C 2.29 Å", "log10_prefactor": 13.0}, {"step": "CHC* + C* → CCHC*", "times": "2/3", "rev-vdW-DF2": [-0.1, 1.11, 1.5, 3.5, 5.0], "r²SCAN+rVV10": [0.05, 1.27, -0.2, 2.1, 3.7], "optB88-vdW": [-0.11, 1.09, 1.7, 3.7, 5.1], "RPBE": [-0.14, 1.11, 1.4, 3.4, 4.9], "bonds_at_the_saddle": "C–C 2.21 Å", "log10_prefactor": 13.2}, {"step": "Ir* → Ir(s)", "reaction_energy_eV": {"rev-vdW-DF2": -1.83, "r²SCAN+rVV10": -1.93, "optB88-vdW": -1.73, "RPBE": -1.72}}, {"step": "H* + O* → OH*", "times": "25/3", "rev-vdW-DF2": [0.26, 1.18, 1.0, 3.1, 4.6], "r²SCAN+rVV10": [0.29, 1.33, -0.6, 1.8, 3.5], "optB88-vdW": [0.25, 1.21, 0.7, 2.9, 4.4], "RPBE": [0.2, 1.17, 1.1, 3.2, 4.7], "bonds_at_the_saddle": "O–H 1.43 Å", "log10_prefactor": 13.5}, {"step": "2 OH* → H2O* + O*", "times": "25/6", "rev-vdW-DF2": [-0.49, 0.0, 13.0, 13.1, 13.1], "r²SCAN+rVV10": [-0.47, 0.0, 13.0, 13.1, 13.1], "optB88-vdW": [-0.48, 0.0, 13.0, 13.1, 13.1], "RPBE": [-0.58, 0.0, 13.0, 13.1, 13.1], "bonds_at_the_saddle": "O–H 1.23 Å, H–O 1.20 Å", "log10_prefactor": 13.1}, {"step": "H2O* → H2O(g)", "times": "25/6", "rev-vdW-DF2": [0.53, 0.53, 10.0, 10.8, 11.3], "r²SCAN+rVV10": [0.7, 0.7, 8.2, 9.3, 10.1], "optB88-vdW": [0.52, 0.52, 10.1, 10.9, 11.4], "RPBE": [0.08, 0.08, 13.0, 13.1, 13.1], "log10_prefactor": 15.5}]}, {"dose": "O3", "sum": "2 CCHCHCHC* + 63/2 O3(g) + 2/3 CCHC* → 12 CO2(g) + 63/2 O2(g) + 10/3 H2O(g) + 25/6 O*", "steps": [{"step": "O3(g) → O3*", "times": "63/2", "rev-vdW-DF2": [-2.67, 0.0, 5.1, 5.0, 5.0], "r²SCAN+rVV10": [-3.07, 0.0, 5.1, 5.0, 5.0], "optB88-vdW": [-2.73, 0.0, 5.1, 5.0, 5.0], "RPBE": [-1.75, 0.0, 5.1, 5.0, 5.0]}, {"step": "CCHC* → CHC* + C*", "times": "2/3", "rev-vdW-DF2": [0.1, 1.2, 1.4, 3.6, 5.1], "r²SCAN+rVV10": [-0.05, 1.22, 1.3, 3.5, 5.0], "optB88-vdW": [0.11, 1.19, 1.5, 3.7, 5.2], "RPBE": [0.14, 1.25, 0.9, 3.2, 4.8], "bonds_at_the_saddle": "C–C 2.21 Å", "log10_prefactor": 14.2}, {"step": "O3* → O2* + O*, with no saddle by assumption", "times": "63/2", "note": "Many starts of O3* fell apart as they relaxed on the learned potential PET-MAD, so the simulation lets it split and rejoin with no saddle, beside any path that has one. DFT didn't test that.", "reaction_energy_eV": {"rev-vdW-DF2": -2.21, "r²SCAN+rVV10": -2.34, "optB88-vdW": -2.23, "RPBE": -2.12}}, {"step": "CCHCHCHC* + O* → CCHCH(O)CHC*", "times": "2", "rev-vdW-DF2": [0.71, 1.25, -1.2, 1.1, 2.8], "r²SCAN+rVV10": [0.72, 1.4, -2.8, -0.2, 1.6], "optB88-vdW": [0.77, 1.26, -1.2, 1.1, 2.7], "RPBE": [0.76, 1.26, -1.3, 1.0, 2.7], "bonds_at_the_saddle": "C–O 2.01 Å", "log10_prefactor": 12.1}, {"step": "CCHCH(O)CHC* → CCHCHO* + CHC*", "times": "2", "rev-vdW-DF2": [0.11, 0.87, 5.2, 6.7, 7.8], "r²SCAN+rVV10": [0.01, 0.9, 4.9, 6.5, 7.6], "optB88-vdW": [0.09, 0.84, 5.5, 7.0, 8.0], "RPBE": [-0.01, 0.87, 5.2, 6.8, 7.9], "bonds_at_the_saddle": "C–C 2.26 Å", "log10_prefactor": 14.4}, {"step": "CCHCHO* → CCHCO* + H*", "times": "2", "rev-vdW-DF2": [-0.08, 0.65, 7.9, 8.9, 9.6], "r²SCAN+rVV10": [-0.07, 0.68, 7.5, 8.5, 9.3], "optB88-vdW": [-0.04, 0.71, 7.1, 8.3, 9.1], "RPBE": [-0.16, 0.56, 8.8, 9.6, 10.2], "bonds_at_the_saddle": "C–H 1.46 Å", "log10_prefactor": 14.5}, {"step": "CCHCO* → CHC* + CO*", "times": "2", "rev-vdW-DF2": [-0.43, 0.69, 6.9, 8.1, 8.9], "r²SCAN+rVV10": [-0.61, 0.68, 7.0, 8.2, 9.0], "optB88-vdW": [-0.43, 0.67, 7.1, 8.3, 9.1], "RPBE": [-0.52, 0.69, 6.9, 8.2, 9.0], "bonds_at_the_saddle": "C–C 2.06 Å", "log10_prefactor": 14.2}, {"step": "CHC* + O* → CHCO*", "times": "14/3", "rev-vdW-DF2": [-0.66, 1.32, -1.1, 1.3, 3.0], "r²SCAN+rVV10": [-0.48, 1.48, -2.9, -0.1, 1.8], "optB88-vdW": [-0.74, 1.29, -0.9, 1.5, 3.2], "RPBE": [-0.95, 1.3, -1.0, 1.5, 3.1], "bonds_at_the_saddle": "C–O 2.00 Å", "log10_prefactor": 12.9}, {"step": "CHCO* → CO* + CH*", "times": "14/3", "rev-vdW-DF2": [-1.31, 0.41, 9.4, 10.1, 10.6], "r²SCAN+rVV10": [-1.49, 0.37, 9.9, 10.5, 10.9], "optB88-vdW": [-1.3, 0.44, 9.2, 9.9, 10.4], "RPBE": [-1.37, 0.39, 9.6, 10.3, 10.8], "bonds_at_the_saddle": "C–C 1.66 Å", "log10_prefactor": 13.7}, {"step": "O2* → O2(g)", "times": "63/2", "rev-vdW-DF2": [1.59, 1.59, 0.3, 3.2, 5.1], "r²SCAN+rVV10": [1.55, 1.55, 0.8, 3.6, 5.5], "optB88-vdW": [1.61, 1.61, 0.2, 3.0, 5.0], "RPBE": [0.87, 0.87, 8.0, 9.5, 10.5], "log10_prefactor": 17.2}, {"step": "CH* + O* → HCO*", "times": "14/3", "rev-vdW-DF2": [0.29, 1.7, -4.9, -1.7, 0.5], "r²SCAN+rVV10": [0.35, 1.84, -6.3, -2.9, -0.5], "optB88-vdW": [0.21, 1.69, -4.7, -1.6, 0.6], "RPBE": [0.12, 1.67, -4.5, -1.4, 0.8], "bonds_at_the_saddle": "C–O 1.88 Å", "log10_prefactor": 13.2}, {"step": "HCO* → CO* + H*", "times": "14/3", "rev-vdW-DF2": [-1.07, 0.51, 8.8, 9.6, 10.2], "r²SCAN+rVV10": [-1.16, 0.61, 7.7, 8.8, 9.5], "optB88-vdW": [-1.07, 0.5, 8.9, 9.7, 10.3], "RPBE": [-1.24, 0.36, 10.4, 10.9, 11.3], "bonds_at_the_saddle": "C–H 1.18 Å", "log10_prefactor": 14.1}, {"step": "C* + O* → CO*", "times": "2/3", "rev-vdW-DF2": [-1.25, 1.87, -6.5, -3.0, -0.6], "r²SCAN+rVV10": [-1.18, 2.06, -8.5, -4.7, -2.0], "optB88-vdW": [-1.36, 1.87, -6.5, -3.0, -0.6], "RPBE": [-1.66, 1.83, -6.0, -2.6, -0.3], "bonds_at_the_saddle": "C–O 1.82 Å", "log10_prefactor": 13.4}, {"step": "CO* + O* → CO2*", "times": "12", "rev-vdW-DF2": [0.8, 1.28, -0.9, 1.5, 3.2], "r²SCAN+rVV10": [0.99, 1.42, -2.3, 0.4, 2.2], "optB88-vdW": [0.75, 1.3, -1.0, 1.4, 3.0], "RPBE": [0.36, 1.35, -1.5, 1.0, 2.7], "bonds_at_the_saddle": "O–C 1.76 Å", "log10_prefactor": 12.8}, {"step": "CO2* → CO2(g)", "times": "12", "rev-vdW-DF2": [0.17, 0.17, 12.3, 12.5, 12.6], "r²SCAN+rVV10": [0.26, 0.26, 11.4, 11.7, 11.9], "optB88-vdW": [0.22, 0.22, 11.8, 12.0, 12.2], "RPBE": [-0.1, 0.0, 13.0, 13.1, 13.1], "log10_prefactor": 14.0}, {"step": "H* + O* → OH*", "times": "10/3", "values": "as above"}, {"step": "OH* + H* → H2O*", "times": "10/3", "rev-vdW-DF2": [-0.23, 0.56, 7.7, 8.6, 9.3], "r²SCAN+rVV10": [-0.18, 0.68, 6.4, 7.5, 8.4], "optB88-vdW": [-0.23, 0.57, 7.5, 8.5, 9.2], "RPBE": [-0.38, 0.49, 8.4, 9.3, 9.8], "bonds_at_the_saddle": "O–H 1.48 Å", "log10_prefactor": 13.6}, {"step": "H2O* → H2O(g)", "times": "10/3", "values": "as above"}]}]}, "competing_reactions": {"fastest_steps_of_each_reactant_and_ligand": {"Ir(MeCp)(chd)*": [{"step": "Ir(MeCp)(chd)* → Ir(chd)* + (MeCp)*", "values": "as above"}, {"step": "Ir(MeCp)(chd)* → Ir(cyclo[CH2CHCHCHCHCH])(MeCp)* + H*", "rev-vdW-DF2": [-2.83, 0.49, 8.9, 9.8, 10.4], "r²SCAN+rVV10": [-3.16, 0.63, 7.4, 8.5, 9.3], "optB88-vdW": [-2.6, 0.49, 9.0, 9.8, 10.4], "RPBE": [-1.2, 0.03, 13.0, 13.1, 13.1], "bonds_at_the_saddle": "C–H 1.60 Å", "log10_prefactor": 14.1}, {"step": "Ir(MeCp)(chd)* → Ir(cyclo[C(CH2)CHCHCHCH])(chd)* + H*", "rev-vdW-DF2": [-2.82, 0.6, 7.7, 8.8, 9.5], "r²SCAN+rVV10": [-3.1, 0.62, 7.5, 8.6, 9.3], "optB88-vdW": [-2.63, 0.71, 6.6, 7.8, 8.7], "RPBE": [-1.71, 0.58, 8.0, 9.0, 9.7], "bonds_at_the_saddle": "C–H 1.44 Å", "log10_prefactor": 14.1}, {"step": "Ir(MeCp)(chd)* → Ir(MeCp)(chd)(g)", "rev-vdW-DF2": [1.18, 1.18, 5.9, 8.1, 9.6], "r²SCAN+rVV10": [1.57, 1.57, 1.8, 4.6, 6.6], "optB88-vdW": [1.26, 1.26, 5.0, 7.3, 8.9], "RPBE": [-0.53, 0.0, 13.0, 13.1, 13.1], "log10_prefactor": 18.5}], "O3*": [{"step": "O3* → O2* + O*", "note": "Its lowest proposed path had no saddle. Any further barrier is the height of a pose on that path over the lowest one.", "rev-vdW-DF2": [-2.21, 0.0, 12.6, 12.5, 12.5], "r²SCAN+rVV10": [-2.34, 0.0, 12.9, 12.9, 12.8], "optB88-vdW": [-2.23, 0.0, 12.8, 12.8, 12.7], "RPBE": [-2.12, 0.04, 12.0, 12.1, 12.1], "log10_prefactor": 12.5}, {"step": "O3* → O3(g)", "rev-vdW-DF2": [2.67, 2.67, -11.4, -6.6, -3.2], "r²SCAN+rVV10": [3.07, 3.07, -15.6, -10.0, -6.2], "optB88-vdW": [2.73, 2.73, -12.0, -7.1, -3.6], "RPBE": [1.75, 1.75, -1.5, 1.6, 3.7], "log10_prefactor": 16.9}], "(MeCp)*": [{"step": "(MeCp)* → cyclo[C(CH2)CHCHCHCH]* + H*", "values": "as above"}, {"step": "(MeCp)* + O* → cyclo[C(CH2)CHCHCHCH]* + OH*", "rev-vdW-DF2": [-0.23, 1.1, 2.5, 4.3, 5.6], "r²SCAN+rVV10": [-0.33, 1.15, 2.0, 3.9, 5.2], "optB88-vdW": [-0.18, 1.11, 2.4, 4.3, 5.5], "RPBE": [-0.12, 1.13, 2.2, 4.0, 5.4], "bonds_at_the_saddle": "C–H 1.46 Å, H–O 1.13 Å", "log10_prefactor": 14.0}], "chd*": [{"step": "chd* → cyclo[CH2CHCHCHCHCH]* + H*", "rev-vdW-DF2": [-0.48, 0.44, 9.2, 9.8, 10.3], "r²SCAN+rVV10": [-0.6, 0.4, 9.6, 10.2, 10.6], "optB88-vdW": [-0.42, 0.53, 8.2, 9.0, 9.6], "RPBE": [-0.35, 0.56, 7.9, 8.8, 9.4], "bonds_at_the_saddle": "C–H 1.48 Å", "log10_prefactor": 13.7}, {"step": "chd* → chd(g)", "rev-vdW-DF2": [2.53, 2.53, -7.9, -3.2, 0.0], "r²SCAN+rVV10": [2.96, 2.96, -12.5, -7.0, -3.3], "optB88-vdW": [2.38, 2.38, -6.3, -1.9, 1.1], "RPBE": [0.81, 0.81, 10.5, 11.9, 12.9], "log10_prefactor": 19.0}]}, "the_precursor_alone": {"about": "One dose and purge of the precursor on the clean face at 400 °C, in rev-vdW-DF2's simulation.", "gases_given_off_less_taken_up_per_nm2": {"H2(g)": 6.2, "Ir(MeCp)(chd)(g)": -1.7, "C6H6(g)": 0.55}, "left_on_each_nm2": {"CCHCHCHC*": 2.6, "CCHCHC*": 0.82, "C*": 0.56}, "one_of_its_routes": "Ir(MeCp)(chd)(g) → Ir(s) + C6H6(g) + CCHCHCHC* + 3 H2(g) + C*", "steps": [{"step": "Ir(MeCp)(chd)(g) → Ir(MeCp)(chd)*", "values": "as above"}, {"step": "Ir(MeCp)(chd)* → Ir(chd)* + (MeCp)*", "values": "as above"}, {"step": "Ir(chd)* → Ir(cyclo[CH2CHCHCHCHCH])* + H*", "values": "as above"}, {"step": "Ir(cyclo[CH2CHCHCHCHCH])* → Ir* + cyclo[CH2CHCHCHCHCH]*", "values": "as above"}, {"step": "cyclo[CH2CHCHCHCHCH]* → C6H6* + H*", "values": "as above"}, {"step": "(MeCp)* → cyclo[C(CH2)CHCHCHCH]* + H*", "values": "as above"}, {"step": "cyclo[C(CH2)CHCHCHCH]* → cyclo[C(CH)CHCHCHCH]* + H*", "values": "as above"}, {"step": "C6H6* → C6H6(g)", "rev-vdW-DF2": [2.29, 2.29, -6.0, -1.8, 1.1], "r²SCAN+rVV10": [2.73, 2.73, -10.8, -5.8, -2.3], "optB88-vdW": [2.04, 2.04, -3.4, 0.3, 2.9], "RPBE": [0.5, 0.5, 13.0, 13.1, 13.1], "log10_prefactor": 18.3}, {"step": "cyclo[C(CH)CHCHCHCH]* → cyclo[C(C)CHCHCHCH]* + H*", "values": "as above"}, {"step": "cyclo[C(C)CHCHCHCH]* → cyclo[C(C)CCHCHCH]* + H*", "values": "as above"}, {"step": "cyclo[C(C)CCHCHCH]* → CCHCHCHCC*", "values": "as above"}, {"step": "CCHCHCHCC* → CCHCHCHC* + C*", "values": "as above"}, {"step": "2 H* → H2*", "times": "3", "rev-vdW-DF2": [0.96, 1.01, 4.0, 6.0, 7.3], "r²SCAN+rVV10": [1.18, 1.19, 2.2, 4.4, 6.0], "optB88-vdW": [0.88, 0.95, 4.7, 6.5, 7.8], "RPBE": [0.77, 0.93, 4.9, 6.7, 7.9], "bonds_at_the_saddle": "H–H 0.76 Å", "log10_prefactor": 14.9}, {"step": "H2* → H2(g)", "times": "3", "rev-vdW-DF2": [0.05, 0.05, 11.1, 11.0, 11.0], "r²SCAN+rVV10": [0.06, 0.06, 11.0, 10.9, 10.9], "optB88-vdW": [0.06, 0.06, 11.0, 10.9, 10.9], "RPBE": [-0.02, 0.0, 11.8, 11.6, 11.5], "log10_prefactor": 11.4}, {"step": "Ir* → Ir(s)", "values": "as above"}]}, "by_thermodynamics": {"about": "Each reactant's most favourable overall reaction by itself or with the film, whatever its rate, among the calculated solids and this network's gases, by rev-vdW-DF2's free energy at 300 °C.", "Ir(MeCp)(chd)": {"reaction": "Ir(MeCp)(chd)(g) → Ir(s) + 33/4 C(s) + 15/4 CH4(g)", "electronic energy, and free energy at 200, 300 and 400 °C with each gas at 1 bar, in eV": {"rev-vdW-DF2": [-5.45, -7.22, -7.55, -7.87], "r²SCAN+rVV10": [-5.63, -7.41, -7.73, -8.05], "optB88-vdW": [-5.64, -7.41, -7.74, -8.06], "RPBE": [-4.45, -6.23, -6.56, -6.87]}, "agreement": "The functionals agree on the sign at 300 °C, where they differ by up to 1.18 eV, or 16% of its mean size."}, "O3": {"reaction": "3/2 Ir(s) + O3(g) → 3/2 IrO2(s)", "electronic energy, and free energy at 200, 300 and 400 °C with each gas at 1 bar, in eV": {"rev-vdW-DF2": [-5.52, -4.38, -4.16, -3.93], "r²SCAN+rVV10": [-6.27, -5.12, -4.9, -4.68], "optB88-vdW": [-5.96, -4.81, -4.59, -4.37], "RPBE": [-4.19, -3.04, -2.82, -2.6]}, "agreement": "The functionals agree on the sign at 300 °C, where they differ by up to 2.08 eV, or 51% of its mean size."}}, "decomposition_in_the_gas": {"method": "Single points in Gaussian bases in our DFT code, on PBE0-D3(BJ) structures, for the single steps that a search with the learned potential OrbMol-v2 found likeliest. Saddles have transition-state theory's rates, and bonds that break without one a ceiling, from rejoining at every collision. The rates are for 10 Pa of the vapour in 100 Pa of N2, and are forward ones alone, so less is lost where the products rejoin. Surfaces, chains and routes of several steps aren't counted, and can be far faster. Against 5 measured rates of silanes' and aluminium alkyls' eliminations at high pressure, the rates were off by a mean factor of 18.1 in ωB97M-V, 19.8 in PBE0-D3(BJ) and 86.0 in r²SCAN-D4. As free-energy barriers, in ωB97M-V, 8 differences between them of over 0.2 eV (0.68 on average) were 29% off, and 100% had the right sign. So ωB97M-V missed our pass mark (tenfold, with differences under 50% off and 85% right in sign). No transition metal's rate was checked, nor the slowing at low pressure. These rates aren't in the simulation.", "Ir(MeCp)(chd)": {"fastest_at_400_°C": "Ir(MeCp)(chd) → IrH(chd) + cyclo[C(CH2)CHCHCHCH]", "doubts": ["A cyclic diene can pass its hydrogens to the metal and on to another ligand, or lose them as H2, in several steps, which the total lacks."], "log10 of a ceiling on the calculated channels' forward rate per second at 200, 300 and 400 °C": {"ωB97M-V": [-22.2, -14.9, -9.7], "PBE0-D3(BJ)": [-22.1, -14.8, -9.7], "r²SCAN-D4": [-19.7, -12.8, -7.9], "ωB97M(2)": [-24.3, -16.7, -11.3], "CCSD(T)": [-21.0, -13.8, -8.8]}}, "O3": {"fastest_at_400_°C": "O3 → O2 + O", "log10 of a ceiling on the calculated channels' forward rate per second at 200, 300 and 400 °C": {"ωB97M-V": [0.5, 1.8, 2.7], "PBE0-D3(BJ)": [0.5, 1.8, 2.7], "r²SCAN-D4": [-1.4, 0.2, 1.4], "ωB97M(2)": [0.3, 1.6, 2.5], "CCSD(T)": [-1.6, 0.1, 1.3]}}}}, "simulated_growth": {"about": "Simulated every 25 °C. Growth is the metal's atoms a nm² in the last cycle, and counts from 0.15. It's unlimited, as in chemical vapour deposition, if it's over 30 or if a dose of the precursor by itself still deposits over a quarter as much after 200 to 1,900 s of it, on the shared steps, which lack any traps or routes that this cycle's add. That deposit may then still be changing, by tenfold or more. What one reactant deposits otherwise is named at about that share, and etching is a net loss of the metal. Such rates assume an endless supply of gas. Self-limited growth needn't be saturated, since the cycle may clear the residues that stop a reactant by itself. A window is where growth is self-limited, the metal's share of the deposit is within 9 at.% of the film's, the precursor doesn't go on depositing with its residues, and no foreign solid is named. One is named only if it's favoured at the end of every dose (in unlimited growth, of the precursor's), among the elements and the incomplete set of compounds, nearly all binary, that were calculated. The face also has to hold over one atom a nm² of each of its foreign elements, even if only in whole ligands, so a solid may be favoured within a window too. Of several, the one that gains most for each of its atoms is named, though another may be more stable. Wherever growth passed those tests as self-limited, up to five cycles were also run with the precursor's dose 100 times as long, and likewise with that of any co-reactant with Al or Zn. The precursor's part of a deposit is its metal, and that co-reactant's is all the rest. Unless that part was then under 4.5 atoms a nm², or under 7.5 times the usual growth, whole runs followed with the dose 10 and 100 times as long, and one that swings gives its mean. A rise from one length to the next is steep if each usual dose's length adds over 0.15 atoms a nm², and over a quarter of the usual growth. Growth doesn't count as self-limited where that part passes 45 atoms a nm² (80 for the precursor on a metal, with a co-reactant of Si or B, or with one of Al or Zn where the precursor alone deposits under 0.15) with or after a steep rise, even if it then levels off. Where the hundredfold dose gave under 45, but over 13.5 and over 22.5 times the usual growth, a dose 1,000 times as long was run too, which counts only if its own rise is steep. All those runs start from the clean face, which a longer dose can poison sooner, so a rise can be missed. The amounts are given up to 400 °C, and not for the further runs. All four functionals put every checked deposition from a halide, a carbonyl or RuO4 too far uphill, by about half of its enthalpy's mean size, so a lack of growth, or etching, may be false even where they agree.", "doubt": "The precursor's carbon has no sink in the model's main runs, so any that stays shuts the face, and limits the growth by assumption. A lack of deposition by the precursor alone, or a window's upper end, is therefore no sign that it's stable. In the other limit, if its carbon can also become graphite with no barrier, which may be too easy, the precursor alone first goes on depositing at 425 °C in rev-vdW-DF2. Only bare C atoms and chains become graphite, so any other fragments can jam the face, and delay that by over 100 K. IrO2 or IrO3 leaves as fast as its vapour pressure in the model allows at 325 to 350 and 425 to 650 °C in rev-vdW-DF2; 500 to 650 °C in r²SCAN+rVV10; 325 to 650 °C in optB88-vdW. That rate is an upper bound, and the pressure can be several powers of ten off, so any etching, onset or end of growth there is unsure. Up to 400 °C the film is etched as IrO3 in only some functionals (50 to 400 °C in RPBE), so that may be their error. At 50 °C that gas's vapour pressure is about 1e-21 Pa in rev-vdW-DF2, 1e-30 Pa in r²SCAN+rVV10, 1e-22 Pa in optB88-vdW and 1e2 Pa in RPBE. Near or below the simulated amounts of O*, DFT's layers rebuild the face or react, so their saturation is unsure, and a real face may go on reacting. Whether rev-vdW-DF2 has a window rests on which adsorbates are assumed to crowd each other.", "rev-vdW-DF2": {"outcomes": {"50 to 150 °C": "no growth of Ir, with solid IrO2 favoured", "175 to 375 °C": "self-limited growth", "400 °C": "no growth of Ir", "425 to 650 °C": "etching"}, "°C": [100, 150, 200, 250, 300, 350, 400], "Ir in a cycle": [0, 0, 0.34, 1.3, 1.8, 1.6, -0.021], "Ir from the precursor alone, with no sink for its carbon": [0, 0, 0, 0, 0, 0, 0], "Ir from the precursor alone, if its residues can form solids, and its carbon graphite, with no barrier": [0, 0, 0, 0, 0, 0, 0], "still_changing_in_the_last_cycle": "175 to 225 °C", "earlier_cycles_that_did_grow_where_the_last_doesn't,_if_ten_or_more": {"150 °C": 22}, "C left in broken ligands by its first dose": [15, 14, 15, 15, 17, 18, 17], "at_150_°C_where_the_cycles_give_no_growth": {"left_on_each_nm2": {"O*": 14, "CHCCHC*": 2.9, "IrO(chd)*": 0.48, "CCHCHC*": 0.27}, "most_limiting_step": "2 O* → O2*, in the dose and purge of O3. Its barrier on the bare face is 2.50 eV. Made ten times faster both ways, it raises the growth a few cycles later from 1.8e-05 to 0.00023, the most of 29 tried that pile up no residue. Over the last 20 of 200 more cycles the mean growth is 0.0002 with that haste, and 1.8e-05 without."}}, "r²SCAN+rVV10": {"outcomes": {"50 to 175 °C": "no growth of Ir, with solid IrO2 favoured", "200 °C": "self-limited growth", "225 to 250 °C": "self-limited growth, with solid IrO2 favoured", "275 to 550 °C": "self-limited growth", "575 to 650 °C": "etching"}, "°C": [100, 150, 200, 250, 300, 350, 400], "Ir in a cycle": [0, 0, 0.82, 0.35, 1.6, 1.8, 1.7], "Ir from the precursor alone, with no sink for its carbon": [0, 0, 0, 0, 0, 0, 0], "Ir from the precursor alone, if its residues can form solids, and its carbon graphite, with no barrier": [0, 0, 0, 0, 0, 0, 0], "still_changing_in_the_last_cycle": "175 to 200 °C", "earlier_cycles_that_did_grow_where_the_last_doesn't,_if_ten_or_more": {"150 °C": 16, "175 °C": 82}, "C left in broken ligands by its first dose": [15, 16, 16, 16, 18, 19, 19], "at_175_°C_where_the_cycles_give_no_growth": {"left_on_each_nm2": {"O*": 15, "CHCCHC*": 2.4, "IrO(chd)*": 0.51, "CCHCHC*": 0.34}, "most_limiting_step": "The face is still slowly filling with C, of which the doses remove less than they bring."}}, "optB88-vdW": {"outcomes": {"50 to 200 °C": "no growth of Ir, with solid IrO2 favoured", "225 to 400 °C": "self-limited growth", "425 to 650 °C": "etching"}, "°C": [100, 150, 200, 250, 300, 350, 400], "Ir in a cycle": [0, 0, -0.026, 2.5, 2.7, 2.4, 0.59], "Ir from the precursor alone, with no sink for its carbon": [0.018, 0, 0, 0, 0, 0, 0], "Ir from the precursor alone, if its residues can form solids, and its carbon graphite, with no barrier": [0.025, 0, 0, 0, 0, 0, 1.5], "still_changing_in_the_last_cycle": "200 to 225 °C", "earlier_cycles_that_did_grow_where_the_last_doesn't,_if_ten_or_more": {"175 °C": 18, "200 °C": 89}, "C left in broken ligands by its first dose": [13, 16, 16, 17, 18, 19, 18], "at_200_°C_where_the_cycles_give_no_growth": {"left_on_each_nm2": {"O*": 6.4, "CCHCHC*": 4.2, "IrO3*": 2.1}, "most_limiting_step": "None was confirmed. Making 2 O* → O2* ten times faster both ways raises the growth a few cycles later from -0.001 to 0.012, the most of 8 tried that pile up no residue, but that gain fades. Over the last 20 of 200 more cycles the mean growth is 0.00017 with that haste, and 0.00017 without. No other step was followed so long."}}, "RPBE": {"outcomes": {"50 °C": "etching, with solid IrO2 favoured", "75 to 650 °C": "etching"}, "°C": [100, 150, 200, 250, 300, 350, 400], "Ir in a cycle": [-1.6, -6200000, -5800000, -5500000, -5300000, -5100000, -4900000], "Ir from the precursor alone, with no sink for its carbon": [0, 0, 0, 0, 0, 0, 0], "Ir from the precursor alone, if its residues can form solids, and its carbon graphite, with no barrier": [0, 0, 0, 0, 0, 0, 0], "C left in broken ligands by its first dose": [0, 0, 0, 0, 0, 0, 0]}, "rev-vdW-DF2, if every adsorbate crowds every other": {"50 to 250 °C": "no growth of Ir, with solid IrO2 favoured", "275 to 375 °C": "no growth of Ir, with solid C favoured", "400 to 425 °C": "self-limited growth, with solid C favoured", "450 °C": "no growth of Ir, with solid C favoured", "475 to 625 °C": "etching, with solid C favoured", "650 °C": "etching"}}, "one_simulated_cycle": {"about": "Cycle 26 of rev-vdW-DF2's simulation at 275 °C, on each nm². Only the largest amounts are given.", "doses": [{"dose": "Ir(MeCp)(chd)", "gases_given_off_less_taken_up": {"H2O(g)": 5.5, "Ir(MeCp)(chd)(g)": -1.7, "H2(g)": 1.3, "CO2(g)": 0.92, "C6H6(g)": 0.45}, "left_after_its_purge": {"O*": 2.9, "CCHCHCHC*": 2.7, "CHCCHC*": 0.4, "CCHC*": 0.38, "CCHCHC*": 0.37, "C*": 0.17}}, {"dose": "O3", "gases_given_off_less_taken_up": {"O2(g)": 2000000, "O3(g)": -1300000, "CO2(g)": 16, "H2O(g)": 4.8, "CO(g)": 0.65, "H2(g)": 0.024}, "left_after_its_purge": {"O*": 10, "CCHCHC*": 0.25}}]}, "simulated_window_up_to_400_°C": {"rev-vdW-DF2": "175 to 375 °C", "r²SCAN+rVV10": "200 and 275 to 400 °C", "optB88-vdW": "225 to 400 °C", "RPBE": "none", "agreement": "The functionals disagree on whether there is one.", "rev-vdW-DF2, if every adsorbate crowds every other": "none", "rev-vdW-DF2, if the steps whose tops weren't found have no barrier": "175 to 375 °C", "what the precursor's own deposition leaves of each window if its carbon can also become graphite with no barrier": {"rev-vdW-DF2": "175 to 375 °C", "r²SCAN+rVV10": "200 and 275 to 400 °C", "optB88-vdW": "225 to 375 °C"}, "caveat": "Within rev-vdW-DF2's window, a long dose of the precursor by itself favours solid C. It might go on decomposing on that solid, which the model can't show, so a real window may end far lower.", "solids_within_a_cycle": "At 275 °C rev-vdW-DF2 favours solid C after Ir(MeCp)(chd), by 0.66 eV an atom; and IrO2 after O3, by 1.02 eV an atom. The model keeps such atoms on top, for another dose to remove, so a real film may be less pure, or that solid.", "self-limited growth, without the window's other conditions": {"rev-vdW-DF2": "175 to 375 °C", "r²SCAN+rVV10": "200 to 400 °C", "optB88-vdW": "225 to 400 °C", "RPBE": "none"}}}